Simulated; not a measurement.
{"material": "amorphous Si₀.₈Nb₀.₂O₂.₁ on Si", "family": "amorphous insulators on silicon, germanium and other cubic channels", "design": {"channel": "Si", "host": "Si", "guest": "Nb", "share": 0.2, "nitrogen": 0}, "what": "one periodic stack of amorphous Si₀.₈Nb₀.₂O₂.₁ and Si(001), with two interfaces", "formula": "Nb8O100Si120", "method": "A stack is periodic, with two abrupt interfaces on Si(001), and has no native oxide, interlayer, hydrogen or fixed charge. The insulator has just enough extra anions to take the electrons of the faces' cut bonds. The insulator was melted and quenched between the faces by the learned potential PET-MAD, with every mass set to 25 u, under restraints that keep the channel whole, its back bonds free of anions, the anions apart and the film unpolarised. Then r²SCAN relaxed it for up to about eight steps at one k-point, with the channel's inner planes held, and lined up the two sides by the potentials at their atoms. The insulator's edges are medians over 6 cells of the glass alone, which PET-MAD quenched and r²SCAN relaxed. They are from PBE0 with 1/ε∞ of exact exchange, in one snapshot of PET-MAD's zero-point and 300 K vibrations. The channel's edges are HSE06's at r²SCAN's lattice, with the valence edge raised as spin–orbit coupling raises r²SCAN's. The code is our DFT code, but for the channel's lattice and spin–orbit shift and the glass's ε∞, which are VASP's.", "check_against_measurements": {"summary": "This method failed its check, against internal photoemission from one group on 12 channels and photoemission from seven groups on silicon. Between channels, a change in the insulator's conduction edge over the channel's valence edge was 0.68 eV off (root mean square), where 0.5 was allowed and predicting no change gives 0.70. A change of insulator was 0.69 eV off for electrons, against 0.64, and 0.87 for holes, against 0.92. Without silica, both were about twice as far off as predicting no change. Against internal photoemission, the conduction edges of insulators other than silica lay 0.5 eV too low on silicon, on average, and 0.5 eV too high on germanium. Barriers for holes were 0.7 eV too high on average, and Al₂O₃'s and HfO₂'s on silicon 0.9 to 2.3 eV too high. Nine of the alloy channels weren't compared, SiGe among them. The channel's gap, which the barrier for electrons subtracts, is unchecked, as are the density, the permittivity and the bonds.", "properties": {}}, "caveats": ["The potential feels no long-range field, and it sets where the ions near the interface end up, and so the interface's dipole. Melting eight pairs again in r²SCAN moved their mean barriers by up to 0.7 eV, and the standard errors leave that out.", "A stack has a gap if r²SCAN gives it over 0.3 eV at its one k-point. The others are averaged in, and the mean is unsound if they are the majority.", "By our own rule, a cell is partly crystallised if its cations' strongest Bragg peak is over half a perfect crystal's. Glassy ones have 0.15 to 0.4 of it, and some lie between.", "The hybrid's gaps of these glasses can miss those of real films by about 2 eV either way. Silica's is 9.9 eV against a measured 8.9 (Afanas'ev and Stesmans, 2000)."], "against_photoemission": "This very pair wasn't compared. In the check's SiO₂ on Si, the insulator's conduction edge over the channel's valence edge is 0.11 eV below the median of 3 series of measurements (whose values span 0.2 eV), and the barrier for holes is 1.13 eV above the median of 5 series of measurements (whose values span 0.5 eV). This design may miss by another amount.", "this_stack": {"electron_barrier_ev": null, "hole_barrier_ev": null, "r2scan_gap_at_one_k_point_ev": 0.003}, "mean_of_all_stacks": {"electron_barrier_ev": null, "hole_barrier_ev": null, "percent_with_a_gap": 40.0}, "partly_crystallised": false, "strongest_bragg_peak_of_the_cations": 0.198, "mean_atom_of_the_channel_faces": {"bonds_to_insulator_anions": 2.125, "bonds_to_insulator_cations": 0.0, "bonds_along_the_face": 0.0, "share_with_under_four_bonds": 0.0}, "largest_force_left_ev_angstrom": 0.04, "quench_ps": 13.8, "structure_from_learned_potential": {"lattice_angstrom": [[10.88, 0.0, 0.0], [0.0, 10.88, 0.0], [0.0, 0.0, 33.185]], "sites_fractional": [["Si", 0.9611, 0.9839, 0.4105], ["Si", 0.2683, 0.2804, 0.4132], ["Si", 0.9701, 0.4822, 0.4115], ["Si", 0.2871, 0.7642, 0.4104], ["Si", 0.4975, 0.9692, 0.4058], ["Si", 0.7767, 0.2621, 0.4101], ["Si", 0.4745, 0.4916, 0.4128], ["Si", 0.7584, 0.7754, 0.3957], ["Si", 0.1236, 0.3808, 0.3714], ["Si", 0.3781, 0.1293, 0.3744], ["Si", 0.1235, 0.8738, 0.3763], ["Si", 0.3765, 0.622, 0.3664], ["Si", 0.6241, 0.3761, 0.3747], ["Si", 0.8795, 0.13, 0.3658], ["Si", 0.6251, 0.8849, 0.3567], ["Si", 0.8729, 0.6193, 0.367], ["Si", 0.0069, 0.255, 0.3276], ["Si", 0.2486, 0.0019, 0.3322], ["Si", 0.0038, 0.7505, 0.33], ["Si", 0.2469, 0.4996, 0.3278], ["Si", 0.5007, 0.2514, 0.3308], ["Si", 0.7573, 0.0108, 0.3236], ["Si", 0.4981, 0.7467, 0.3248], ["Si", 0.7443, 0.4953, 0.3286], ["Si", 0.125, 0.125, 0.2869], ["Si", 0.375, 0.375, 0.2869], ["Si", 0.125, 0.625, 0.2869], ["Si", 0.375, 0.875, 0.2869], ["Si", 0.625, 0.125, 0.2869], ["Si", 0.875, 0.375, 0.2869], ["Si", 0.625, 0.625, 0.2869], ["Si", 0.875, 0.875, 0.2869], ["Si", 0.0, 0.0, 0.2459], ["Si", 0.25, 0.25, 0.2459], ["Si", 0.0, 0.5, 0.2459], ["Si", 0.25, 0.75, 0.2459], ["Si", 0.5, 0.0, 0.2459], ["Si", 0.75, 0.25, 0.2459], ["Si", 0.5, 0.5, 0.2459], ["Si", 0.75, 0.75, 0.2459], ["Si", 0.125, 0.375, 0.2049], ["Si", 0.375, 0.125, 0.2049], ["Si", 0.125, 0.875, 0.2049], ["Si", 0.375, 0.625, 0.2049], ["Si", 0.625, 0.375, 0.2049], ["Si", 0.875, 0.125, 0.2049], ["Si", 0.625, 0.875, 0.2049], ["Si", 0.875, 0.625, 0.2049], ["Si", 0.0, 0.25, 0.1639], ["Si", 0.25, 0.0, 0.1639], ["Si", 0.0, 0.75, 0.1639], ["Si", 0.25, 0.5, 0.1639], ["Si", 0.5, 0.25, 0.1639], ["Si", 0.75, 0.0, 0.1639], ["Si", 0.5, 0.75, 0.1639], ["Si", 0.75, 0.5, 0.1639], ["Si", 0.125, 0.125, 0.1229], ["Si", 0.375, 0.375, 0.1229], ["Si", 0.125, 0.625, 0.1229], ["Si", 0.375, 0.875, 0.1229], ["Si", 0.625, 0.125, 0.1229], ["Si", 0.875, 0.375, 0.1229], ["Si", 0.625, 0.625, 0.1229], ["Si", 0.875, 0.875, 0.1229], ["Si", 0.9976, 0.9986, 0.0816], ["Si", 0.2565, 0.2428, 0.0808], ["Si", 0.002, 0.4912, 0.0823], ["Si", 0.2599, 0.7433, 0.082], ["Si", 0.5052, 0.9966, 0.0772], ["Si", 0.7527, 0.2449, 0.0803], ["Si", 0.4986, 0.501, 0.0835], ["Si", 0.7537, 0.7491, 0.0779], ["Si", 0.1256, 0.3646, 0.0416], ["Si", 0.3784, 0.1216, 0.0346], ["Si", 0.1259, 0.8637, 0.0441], ["Si", 0.3732, 0.6097, 0.0393], ["Si", 0.6158, 0.3721, 0.0435], ["Si", 0.8668, 0.1108, 0.0379], ["Si", 0.6333, 0.8757, 0.0317], ["Si", 0.8753, 0.6041, 0.039], ["Si", 0.0189, 0.2179, 0.0013], ["Si", 0.2211, 0.005, 0.0009], ["Si", 0.0414, 0.6988, 0.0069], ["Si", 0.2334, 0.4774, 0.9926], ["Si", 0.4694, 0.2918, 0.9972], ["Si", 0.731, 0.0131, 0.9749], ["Si", 0.5218, 0.708, 0.9976], ["Si", 0.7216, 0.4974, 0.9979], ["Si", 0.6923, 0.3359, 0.8536], ["O", 0.8596, 0.7049, 0.8156], ["O", 0.1786, 0.4417, 0.946], ["O", 0.6622, 0.2994, 0.6481], ["O", 0.6632, 0.1585, 0.7251], ["Si", 0.4303, 0.6716, 0.4831], ["O", 0.4356, 0.1011, 0.9056], ["O", 0.4075, 0.513, 0.8179], ["Si", 0.3921, 0.9768, 0.6121], ["O", 0.8271, 0.395, 0.8458], ["Nb", 0.568, 0.2755, 0.7558], ["O", 0.7038, 0.0402, 0.7855], ["Si", 0.5181, 0.5446, 0.8496], ["O", 0.4176, 0.2348, 0.778], ["O", 0.8138, 0.2237, 0.595], ["O", 0.1618, 0.3464, 0.7669], ["O", 0.4359, 0.6329, 0.7492], ["O", 0.0471, 0.8866, 0.9049], ["O", 0.1418, 0.0984, 0.6069], ["O", 0.8751, 0.3703, 0.4226], ["Si", 0.0159, 0.5166, 0.5023], ["O", 0.4533, 0.2403, 0.703], ["Nb", 0.9871, 0.5232, 0.6762], ["Si", 0.6892, 0.2772, 0.9428], ["O", 0.5618, 0.4342, 0.732], ["O", 0.3762, 0.6147, 0.5249], ["O", 0.8506, 0.946, 0.953], ["O", 0.5627, 0.9549, 0.4484], ["O", 0.3358, 0.0229, 0.5693], ["O", 0.4834, 0.083, 0.6298], ["O", 0.5443, 0.275, 0.9542], ["O", 0.2133, 0.2171, 0.9179], ["O", 0.7082, 0.2531, 0.894], ["O", 0.8613, 0.0085, 0.7218], ["O", 0.2853, 0.9481, 0.6449], ["Si", 0.0106, 0.8945, 0.5731], ["O", 0.2422, 0.9444, 0.9554], ["O", 0.0245, 0.4846, 0.8134], ["Si", 0.3304, 0.1468, 0.8046], ["O", 0.8362, 0.1397, 0.5227], ["O", 0.8787, 0.4143, 0.6463], ["O", 0.5839, 0.6353, 0.6865], ["O", 0.9951, 0.2457, 0.8141], ["O", 0.1918, 0.1182, 0.786], ["O", 0.3759, 0.3394, 0.6276], ["O", 0.28, 0.396, 0.5172], ["Nb", 0.9433, 0.8176, 0.8483], ["O", 0.4512, 0.7441, 0.9553], ["O", 0.4951, 0.564, 0.4554], ["O", 0.7168, 0.8333, 0.6469], ["O", 0.7405, 0.9544, 0.4882], ["Si", 0.7136, 0.7013, 0.8023], ["O", 0.3722, 0.5185, 0.6828], ["O", 0.7223, 0.6831, 0.754], ["O", 0.7585, 0.7397, 0.4955], ["O", 0.3779, 0.8794, 0.4046], ["O", 0.4811, 0.8686, 0.8883], ["Si", 0.0859, 0.221, 0.7763], ["O", 0.0173, 0.5057, 0.732], ["O", 0.0019, 0.275, 0.9551], ["O", 0.4659, 0.63, 0.8847], ["O", 0.6543, 0.8302, 0.8162], ["Si", 0.8147, 0.0775, 0.4786], ["O", 0.7499, 0.4074, 0.958], ["O", 0.3096, 0.7182, 0.4569], ["O", 0.745, 0.1793, 0.45], ["O", 0.6868, 0.0128, 0.5751], ["O", 0.205, 0.2496, 0.4569], ["Si", 0.8308, 0.6991, 0.5341], ["Si", 0.9578, 0.1025, 0.7007], ["Nb", 0.254, 0.8875, 0.7988], ["O", 0.6626, 0.7498, 0.4316], ["Nb", 0.6551, 0.8555, 0.5968], ["O", 0.1548, 0.6129, 0.9928], ["O", 0.7247, 0.7193, 0.5708], ["O", 0.1146, 0.9542, 0.5437], ["Si", 0.7208, 0.0234, 0.7375], ["O", 0.1341, 0.5864, 0.5217], ["O", 0.0474, 0.3617, 0.8828], ["Si", 0.1988, 0.899, 0.9119], ["O", 0.0744, 0.8671, 0.6168], ["O", 0.1816, 0.1819, 0.532], ["O", 0.1256, 0.3795, 0.6617], ["O", 0.6292, 0.0317, 0.8622], ["O", 0.8611, 0.6531, 0.683], ["O", 0.4826, 0.859, 0.6028], ["O", 0.8929, 0.5638, 0.5257], ["O", 0.2123, 0.5802, 0.7727], ["O", 0.3443, 0.7443, 0.8118], ["Si", 0.5422, 0.9978, 0.9012], ["Si", 0.1398, 0.9838, 0.6394], ["O", 0.9467, 0.0467, 0.4557], ["O", 0.254, 0.5163, 0.5875], ["Si", 0.7029, 0.9661, 0.8271], ["Nb", 0.4957, 0.2431, 0.6515], ["Si", 0.1027, 0.4822, 0.7721], ["O", 0.9834, 0.7423, 0.9638], ["O", 0.3846, 0.0092, 0.8054], ["Si", 0.973, 0.3705, 0.8414], ["O", 0.578, 0.4218, 0.8672], ["O", 0.067, 0.0264, 0.6791], ["Nb", 0.716, 0.7384, 0.6997], ["Si", 0.2626, 0.5298, 0.5385], ["O", 0.2337, 0.0036, 0.8782], ["O", 0.6307, 0.6102, 0.9829], ["Si", 0.1945, 0.0682, 0.5617], ["O", 0.8518, 0.9566, 0.8378], ["O", 0.3736, 0.3836, 0.4219], ["O", 0.6511, 0.2904, 0.8067], ["O", 0.861, 0.7664, 0.8966], ["Si", 0.6507, 0.8375, 0.4728], ["O", 0.0106, 0.547, 0.454], ["O", 0.3614, 0.3883, 0.9862], ["O", 0.9451, 0.782, 0.5509], ["O", 0.0961, 0.8374, 0.8238], ["O", 0.5272, 0.7772, 0.4958], ["Si", 0.8123, 0.099, 0.5686], ["Si", 0.3481, 0.6147, 0.7881], ["O", 0.2686, 0.7708, 0.9016], ["Si", 0.3, 0.1364, 0.8898], ["O", 0.8793, 0.1838, 0.6691], ["Si", 0.4174, 0.7496, 0.9086], ["Si", 0.1765, 0.2982, 0.5024], ["O", 0.0113, 0.1869, 0.7362], ["Si", 0.8106, 0.2816, 0.6402], ["O", 0.115, 0.6038, 0.6523], ["O", 0.229, 0.8719, 0.7484], ["O", 0.1172, 0.1077, 0.9916], ["O", 0.7503, 0.1609, 0.9655], ["Si", 0.1112, 0.3261, 0.9261], ["O", 0.9109, 0.9999, 0.584], ["Nb", 0.2514, 0.4701, 0.6427], ["O", 0.659, 0.8983, 0.7203], ["O", 0.0434, 0.3683, 0.5052], ["O", 0.6306, 0.5985, 0.8223], ["O", 0.6188, 0.9832, 0.942], ["O", 0.3146, 0.2111, 0.8476], ["Si", 0.4855, 0.5514, 0.7125], ["O", 0.8633, 0.8711, 0.4117], ["Si", 0.9281, 0.8378, 0.9339]]}, "structure_after_r2scan": {"lattice_angstrom": [[10.88, 0.0, 0.0], [0.0, 10.88, 0.0], [0.0, 0.0, 33.185]], "sites_fractional": [["Si", 0.9565, 0.9827, 0.4119], ["Si", 0.2685, 0.2825, 0.4137], ["Si", 0.9688, 0.4822, 0.4121], ["Si", 0.286, 0.7686, 0.411], ["Si", 0.498, 0.9723, 0.406], ["Si", 0.7754, 0.2641, 0.4116], ["Si", 0.4721, 0.4932, 0.4136], ["Si", 0.7553, 0.7754, 0.3966], ["Si", 0.1224, 0.3809, 0.372], ["Si", 0.3783, 0.1314, 0.3749], ["Si", 0.1216, 0.8758, 0.3773], ["Si", 0.3747, 0.6246, 0.3673], ["Si", 0.6229, 0.3779, 0.3758], ["Si", 0.8766, 0.1301, 0.3671], ["Si", 0.6232, 0.8847, 0.3569], ["Si", 0.8717, 0.6203, 0.368], ["Si", 0.0054, 0.2535, 0.3281], ["Si", 0.2491, 0.0018, 0.3325], ["Si", 0.0033, 0.7512, 0.3304], ["Si", 0.247, 0.4998, 0.3281], ["Si", 0.5012, 0.2526, 0.331], ["Si", 0.7567, 0.01, 0.324], ["Si", 0.4974, 0.746, 0.325], ["Si", 0.7447, 0.4954, 0.329], ["Si", 0.125, 0.125, 0.2869], ["Si", 0.375, 0.375, 0.2869], ["Si", 0.125, 0.625, 0.2869], ["Si", 0.375, 0.875, 0.2869], ["Si", 0.625, 0.125, 0.2869], ["Si", 0.875, 0.375, 0.2869], ["Si", 0.625, 0.625, 0.2869], ["Si", 0.875, 0.875, 0.2869], ["Si", 0.0, 0.0, 0.2459], ["Si", 0.25, 0.25, 0.2459], ["Si", 0.0, 0.5, 0.2459], ["Si", 0.25, 0.75, 0.2459], ["Si", 0.5, 0.0, 0.2459], ["Si", 0.75, 0.25, 0.2459], ["Si", 0.5, 0.5, 0.2459], ["Si", 0.75, 0.75, 0.2459], ["Si", 0.125, 0.375, 0.2049], ["Si", 0.375, 0.125, 0.2049], ["Si", 0.125, 0.875, 0.2049], ["Si", 0.375, 0.625, 0.2049], ["Si", 0.625, 0.375, 0.2049], ["Si", 0.875, 0.125, 0.2049], ["Si", 0.625, 0.875, 0.2049], ["Si", 0.875, 0.625, 0.2049], ["Si", 0.0, 0.25, 0.1639], ["Si", 0.25, 0.0, 0.1639], ["Si", 0.0, 0.75, 0.1639], ["Si", 0.25, 0.5, 0.1639], ["Si", 0.5, 0.25, 0.1639], ["Si", 0.75, 0.0, 0.1639], ["Si", 0.5, 0.75, 0.1639], ["Si", 0.75, 0.5, 0.1639], ["Si", 0.125, 0.125, 0.1229], ["Si", 0.375, 0.375, 0.1229], ["Si", 0.125, 0.625, 0.1229], ["Si", 0.375, 0.875, 0.1229], ["Si", 0.625, 0.125, 0.1229], ["Si", 0.875, 0.375, 0.1229], ["Si", 0.625, 0.625, 0.1229], ["Si", 0.875, 0.875, 0.1229], ["Si", 0.9963, 0.0002, 0.0817], ["Si", 0.2569, 0.2437, 0.0815], ["Si", 0.0016, 0.4932, 0.0828], ["Si", 0.2571, 0.7456, 0.0822], ["Si", 0.5065, 0.9964, 0.0781], ["Si", 0.7522, 0.2467, 0.0814], ["Si", 0.4977, 0.5026, 0.0838], ["Si", 0.7515, 0.7514, 0.079], ["Si", 0.1291, 0.3696, 0.0431], ["Si", 0.3833, 0.1253, 0.0361], ["Si", 0.1248, 0.8686, 0.0443], ["Si", 0.3744, 0.6157, 0.0399], ["Si", 0.6203, 0.3758, 0.0451], ["Si", 0.8707, 0.1218, 0.0384], ["Si", 0.6352, 0.8794, 0.033], ["Si", 0.8748, 0.6107, 0.0408], ["Si", 0.0263, 0.2272, 0.0022], ["Si", 0.2251, 0.0123, 0.0037], ["Si", 0.0373, 0.7057, 0.0075], ["Si", 0.2411, 0.4867, 0.9967], ["Si", 0.476, 0.296, 0.9994], ["Si", 0.7514, 0.0314, 0.9811], ["Si", 0.525, 0.7156, 0.0005], ["Si", 0.7244, 0.5054, 0.0008], ["Si", 0.7088, 0.356, 0.8553], ["O", 0.8777, 0.7323, 0.8184], ["O", 0.1901, 0.4565, 0.9487], ["O", 0.6924, 0.292, 0.646], ["O", 0.6999, 0.1892, 0.7286], ["Si", 0.4289, 0.6759, 0.4827], ["O", 0.4495, 0.1104, 0.9132], ["O", 0.4274, 0.5362, 0.818], ["Si", 0.3985, 0.9832, 0.6109], ["O", 0.8471, 0.4086, 0.8482], ["Nb", 0.589, 0.2971, 0.7566], ["O", 0.6999, 0.0607, 0.7878], ["Si", 0.5382, 0.5672, 0.8497], ["O", 0.4395, 0.2496, 0.7795], ["O", 0.8658, 0.2247, 0.5972], ["O", 0.1872, 0.3638, 0.7697], ["O", 0.4531, 0.6593, 0.7501], ["O", 0.0615, 0.8993, 0.9085], ["O", 0.1406, 0.098, 0.6079], ["O", 0.8743, 0.3712, 0.4252], ["Si", 0.0147, 0.5187, 0.5026], ["O", 0.4887, 0.2581, 0.7033], ["Nb", 0.0028, 0.5426, 0.6775], ["Si", 0.6987, 0.2921, 0.9445], ["O", 0.5793, 0.4586, 0.7351], ["O", 0.376, 0.6213, 0.5251], ["O", 0.8726, 0.9626, 0.9594], ["O", 0.5716, 0.9634, 0.4476], ["O", 0.3357, 0.0295, 0.5689], ["O", 0.4675, 0.0981, 0.6332], ["O", 0.5542, 0.2862, 0.9568], ["O", 0.2309, 0.234, 0.9207], ["O", 0.7179, 0.2723, 0.8957], ["O", 0.8891, 0.0318, 0.7328], ["O", 0.2877, 0.9379, 0.6411], ["Si", 0.0082, 0.8927, 0.5704], ["O", 0.2541, 0.9527, 0.9585], ["O", 0.0443, 0.4994, 0.8147], ["Si", 0.3594, 0.1633, 0.8086], ["O", 0.8434, 0.1476, 0.5235], ["O", 0.9033, 0.4188, 0.65], ["O", 0.6055, 0.6557, 0.6882], ["O", 0.0142, 0.2617, 0.8133], ["O", 0.2171, 0.137, 0.7927], ["O", 0.4132, 0.3651, 0.6294], ["O", 0.2805, 0.4005, 0.5173], ["Nb", 0.9543, 0.8506, 0.8501], ["O", 0.4547, 0.7498, 0.9579], ["O", 0.4947, 0.5664, 0.4563], ["O", 0.7286, 0.856, 0.6459], ["O", 0.7326, 0.9615, 0.4943], ["Si", 0.7322, 0.7268, 0.8032], ["O", 0.3912, 0.5379, 0.6853], ["O", 0.7418, 0.717, 0.7553], ["O", 0.7598, 0.7454, 0.4945], ["O", 0.3782, 0.8843, 0.4099], ["O", 0.5004, 0.8831, 0.8936], ["Si", 0.1142, 0.2366, 0.7777], ["O", 0.0354, 0.5175, 0.7335], ["O", 0.0154, 0.2865, 0.956], ["O", 0.4818, 0.6486, 0.8852], ["O", 0.6695, 0.8503, 0.8208], ["Si", 0.8114, 0.0801, 0.4804], ["O", 0.7572, 0.4227, 0.9601], ["O", 0.3046, 0.7174, 0.4575], ["O", 0.7426, 0.1825, 0.452], ["O", 0.6826, 0.0628, 0.5825], ["O", 0.2048, 0.2496, 0.4578], ["Si", 0.8349, 0.7042, 0.5323], ["Si", 0.9847, 0.1075, 0.7043], ["Nb", 0.2682, 0.9117, 0.8013], ["O", 0.6576, 0.7518, 0.4322], ["Nb", 0.6812, 0.8861, 0.5945], ["O", 0.1505, 0.6171, 0.9973], ["O", 0.7413, 0.7388, 0.5711], ["O", 0.1086, 0.9661, 0.5437], ["Si", 0.7423, 0.0486, 0.7409], ["O", 0.1315, 0.5875, 0.5235], ["O", 0.0661, 0.3735, 0.8836], ["Si", 0.2132, 0.9142, 0.9141], ["O", 0.0669, 0.8694, 0.6151], ["O", 0.1824, 0.1914, 0.5342], ["O", 0.1601, 0.388, 0.6621], ["O", 0.6408, 0.0503, 0.8667], ["O", 0.8827, 0.6692, 0.6844], ["O", 0.5049, 0.8822, 0.6015], ["O", 0.8898, 0.5644, 0.5256], ["O", 0.229, 0.5992, 0.7738], ["O", 0.3538, 0.7652, 0.8129], ["Si", 0.5602, 0.012, 0.907], ["Si", 0.143, 0.9787, 0.6383], ["O", 0.9417, 0.0439, 0.4577], ["O", 0.2618, 0.5221, 0.5875], ["Si", 0.7106, 0.9891, 0.8298], ["Nb", 0.5204, 0.2534, 0.6506], ["Si", 0.1222, 0.498, 0.7729], ["O", 0.9818, 0.743, 0.963], ["O", 0.4075, 0.0237, 0.8092], ["Si", 0.9923, 0.3847, 0.8419], ["O", 0.5985, 0.4468, 0.8688], ["O", 0.077, 0.0163, 0.6802], ["Nb", 0.7364, 0.7653, 0.6985], ["Si", 0.2636, 0.5346, 0.5382], ["O", 0.2482, 0.0226, 0.8818], ["O", 0.6309, 0.6154, 0.9863], ["Si", 0.1945, 0.075, 0.5621], ["O", 0.862, 0.988, 0.8382], ["O", 0.3716, 0.3863, 0.4249], ["O", 0.6675, 0.3107, 0.809], ["O", 0.864, 0.8035, 0.8973], ["Si", 0.6489, 0.8432, 0.4728], ["O", 0.0106, 0.5492, 0.4545], ["O", 0.365, 0.3889, 0.9899], ["O", 0.9606, 0.7769, 0.5459], ["O", 0.1083, 0.8763, 0.8271], ["O", 0.5242, 0.7837, 0.4953], ["Si", 0.8195, 0.1114, 0.5695], ["Si", 0.3648, 0.6371, 0.7885], ["O", 0.2832, 0.7879, 0.9023], ["Si", 0.3203, 0.1519, 0.894], ["O", 0.9043, 0.1888, 0.6735], ["Si", 0.4309, 0.7637, 0.9107], ["Si", 0.1769, 0.3029, 0.5024], ["O", 0.0586, 0.193, 0.7355], ["Si", 0.8429, 0.2839, 0.6417], ["O", 0.1405, 0.6183, 0.6572], ["O", 0.2397, 0.9004, 0.7511], ["O", 0.1199, 0.1127, 0.9931], ["O", 0.765, 0.1782, 0.9664], ["Si", 0.1257, 0.3408, 0.9279], ["O", 0.8847, 0.9766, 0.58], ["Nb", 0.2741, 0.4876, 0.6436], ["O", 0.6845, 0.9297, 0.7192], ["O", 0.0435, 0.3712, 0.5062], ["O", 0.6521, 0.6203, 0.8231], ["O", 0.6397, 0.9965, 0.947], ["O", 0.3496, 0.2253, 0.8523], ["Si", 0.5053, 0.5754, 0.7138], ["O", 0.8583, 0.8702, 0.4149], ["Si", 0.9385, 0.8542, 0.9365]]}, "definitions": "The barrier for holes is the channel's valence edge less the insulator's, and that for electrons is the insulator's conduction edge less the channel's. By our own rule, the glass's valence edge passes over one filled level for every 20 anions, which in oxides usually puts it 0.2 to 0.7 eV under the highest, and with nitrogen can put it further. Its conduction edge passes over up to as many empty levels that are spread over fewer than ten atoms.", "notes_on_the_results": {"why_null": "Most of this design's stacks have no gap, so charge can cross their interfaces and pin the line-up. The mean barriers are left null, as are those of each stack with no gap."}, "run_times": ["r²SCAN and HSE06 on the channel's crystal in our DFT code (8 atoms): 26 s on 16 vCPUs (Intel Xeon).", "melt, quench and vibrations of the glass with PET-MAD, 6 runs (124 atoms): 2,899 to 3,081 s each on 4 vCPUs (AMD EPYC).", "r²SCAN relaxation of the glass in our DFT code, 6 runs (124 atoms): 140 to 520 s each on 16 vCPUs (AMD EPYC, Intel Xeon).", "levels of the glass in our DFT code, once with HSE06 and twice with dielectric-dependent PBE0, 6 runs (124 atoms): 265 to 949 s each on 16 vCPUs (AMD EPYC, Intel Xeon).", "melt and quench of the insulator on the channel with PET-MAD, 10 runs (228 atoms): 912 to 1,240 s each on 16 vCPUs (AMD EPYC).", "r²SCAN relaxation of the stack in our DFT code, 10 runs (228 atoms): 105 to 507 s each on 16 vCPUs (AMD EPYC, Intel Xeon)."]}